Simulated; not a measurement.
{"formula": "Li4Ta3NbO12", "space_group": "R3", "property": "core-level binding energy in X-ray photoemission", "of": {"line": "Ta 4f7/2"}, "method": {"name": "HSE06 without the valence electrons' spin–orbit coupling, with a core electron taken out of one atom in a supercell of 80 atoms, and the valence electrons relaxed (ΔSCF)", "program": "dft", "known_error": "In our tests without moments, this calculation in HSE06 put 15 measured lines of elements past Ti too low by 0.4 to 2.8 eV, so only differences between one element's crystals should be set against measurements."}, "notes": ["The hole leaves the supercell charged. The DFT code adds 0.47 eV for its periodic images, with the electrons' permittivity of 4.7 that it gives in r²SCAN.", "Counted from the valence band's top, an energy tells as much of that top as of the atom's charge, and a spectrum that is counted from the Fermi level would lie higher.", "By the DFT code's own estimate, its PAW data for the atom with the hole could move these energies by up to 0.25 eV.", "The sites of Ta are numbered as the structure lists them, and a value without a site is the mean over its atoms.", "The energies are the calculation's own, with no measured line to set their scale. In the supercell, the DFT code's search for a lower state of the electrons was off. Satellites, vibrations and surfaces are left out.", "The remaining notes are on the crystal's structure and ground state.", "In a wide-gap oxide of Ti, V, Nb, Ta, Mo or W, the gap in r²SCAN is typically 0 to 15% below the measured edge of absorption, by our tests."], "values": {"binding_energy_from_the_valence_band_top_eV": 22.35, "binding_energy_from_the_valence_band_top_by_site_eV": {"Ta1": 22.36, "Ta2": 22.3, "Ta3": 22.4}, "counted_from": "the valence band's top"}, "structure": {"cell": {"a": 5.136, "c": 27.638}, "sites": [["Li", "3a", 0, 0, 0], ["Li", "3a", 0, 0, 0.2489], ["Li", "3a", 0, 0, 0.4987], ["Li", "3a", 0, 0, 0.7482], ["Ta", "3a", 0, 0, 0.1405], ["Ta", "3a", 0, 0, 0.3905], ["Ta", "3a", 0, 0, 0.8904], ["Nb", "3a", 0, 0, 0.6402], ["O", "9b", 0.0459, 0.7025, 0.3567], ["O", "9b", 0.0469, 0.3439, 0.1067], ["O", "9b", 0.0469, 0.3436, 0.6066], ["O", "9b", 0.0471, 0.703, 0.8567]], "relaxed_in": "r²SCAN", "starting_structure": "an ordered model of a disordered alloy, made by putting other elements into a structure from the Materials Project or the Crystallography Open Database and relaxing it with the learned potential PET-OMat"}, "ground_state": {"method": "r²SCAN", "program": "dft", "energy_above_hull_meV_per_atom": 1, "magnetic_order": "none"}, "notes_on_the_results": {"notes": ["The same calculation in plain r²SCAN gives a mean of 23.46 eV. Part of that difference is the core's own, and alike in all of the element's crystals."]}, "run_times": {"this_property": ["HSE06 single point (20 atoms, 36 k-points): 23 s on 16 vCPUs (AMD EPYC).", "r²SCAN DFPT permittivity and Born charges with their ground state (20 atoms, 49 k-points, further k-points of its own for the field's response): 15 s on 16 vCPUs (AMD EPYC).", "pydefect, image-charge correction: 1 s on 4 vCPUs (AMD EPYC).", "HSE06 ΔSCF core-level binding energy from a ground state and a spin-polarised core-hole run, 3 runs (80 atoms, 9 k-points): 23 to 24 min each on 16 vCPUs (AMD EPYC), summing to 70 min.", "r²SCAN single point (20 atoms, 36 k-points): 9 s on 4 vCPUs (AMD EPYC).", "r²SCAN ΔSCF core-level binding energy from a ground state and a spin-polarised core-hole run, 3 runs (80 atoms, 9 k-points): 50 to 59 s each on 16 vCPUs (AMD EPYC), summing to 2.8 min.", "Together these used 20 vCPU-hours."]}}